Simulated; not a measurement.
{"formula": "TlFeCrS3", "space_group": "P2_1/m", "property": "relaxed structure and formation energy", "method": {"name": "r²SCAN", "program": "our DFT code", "known_error": "On magnetic metals in our tests, it missed measured formation enthalpies by 0.08 eV per atom and volumes by 2% on average. Its competing phases and elements may have used any of our builds. Put on one zero, their energies agreed within 0.13 meV per atom in nine of ten, but about one magnetic run in fifty ended in another state."}, "notes": ["A learned potential took the relaxation's first steps, and DFT finished it. No distortion of lower symmetry was looked for, except any that an order of spins or orbitals brings, so the crystal may be unstable against one.", "The values with spin–orbit coupling rest on a further run, with no atom moved and the spins started along c. All the others leave it out. In our tests on six compounds, our DFT code and VASP differed by 0.01 eV per atom on average in the coupling's effect on the formation energy.", "The hull is built from a list of measured and predicted phases of these elements, in the same method. Most of those were relaxed by a learned potential and then loosely by DFT, which in a few left the potential's cell as it was.", "In our tests the cohesive energies of 22 transition metals missed by 0.4 eV per atom on average, and a compound carries its elements' errors in proportion.", "Without spin–orbit coupling, which lowers free atoms of Tl, Pb, Bi and Po, the cohesive energy is too high.", "A label such as S1 counts that element's sites, in the structure's order.", "Our list of phases has no other structure of this formula, so none was compared.", "r²SCAN can give a metal moments that are too large, or that the real one lacks, and can choose the wrong order."], "caution": "Some of these results are doubtful; see the notes after them.", "structure": {"cell": {"a": 8.23, "b": 3.611, "c": 9.634, "beta": 118.26}, "sites": [["Tl", "2e", -0.0065, 0.25, 0.2556], ["Fe", "2e", 0.478, 0.25, 0.8985], ["Cr", "2e", 0.5255, 0.25, 0.3522], ["S", "2e", 0.2671, 0.25, 0.6408], ["S", "2e", 0.3258, 0.25, 0.0606], ["S", "2e", 0.6594, 0.25, 0.6308]], "relaxed_in": "r²SCAN", "before_relaxation": {"source": "a calculated one from the Open Quantum Materials Database", "space_group": "P2_1/m", "cell": {"a": 7.921, "b": 3.487, "c": 9.33, "beta": 112.52}, "sites": [["Tl", "2e", 0.0034, 0.25, 0.2301], ["Fe", "2e", 0.4705, 0.25, 0.8922], ["Cr", "2e", 0.5364, 0.25, 0.3443], ["S", "2e", 0.2599, 0.25, 0.6546], ["S", "2e", 0.3495, 0.25, 0.0673], ["S", "2e", 0.6545, 0.25, 0.6198]]}}, "values": {"formation_energy_eV_per_atom": -0.743, "energy_above_hull_meV_per_atom": 23, "cohesive_energy_eV_per_atom": 3.93, "band_gap_eV": 0.0, "states_at_fermi_level_per_eV_per_atom": 0.13, "unenhanced_sommerfeld_coefficient_mJ_per_K2_per_mol_of_atoms": 0.3, "density_g_per_cm3": 5.38, "volume_Å3_per_atom": 21.02, "magnetic_order": "ferrimagnetic", "kind_of_order_is_decided_in_this_method": false, "net_moment_μB_per_formula_unit": 1.0, "formation_energy_with_spin_orbit_eV_per_atom": -0.717, "band_gap_with_spin_orbit_eV": 0.0, "states_at_fermi_level_with_spin_orbit_per_eV_per_atom": 0.13, "dimensions_of_bonding": 3, "is_polar": false, "nearest_neighbours_Å": {"Fe–S": 2.26, "Cr–S": 2.37, "Tl–S": 3.11}, "neighbours": {"Tl": "7 S at 3.11 to 3.44 Å and 2 Tl at 3.61 Å [1 more S at 3.98 Å]", "Fe": "4 S (1 at 2.26, 2 at 2.33 and 1 at 2.42 Å), 2 Fe at 2.56 Å and 2 Cr at 3.01 Å [FeS₄ tetrahedron, angles 102 to 115°]", "Cr": "6 S at 2.37 to 2.49 Å and 2 Fe at 3.01 Å [CrS₆ octahedron, angles 84 to 97°]", "S1": "1 Fe at 2.26 Å, 2 Cr at 2.46 Å and 3 Tl (2 at 3.30 and 1 at 3.31 Å)", "S2": "3 Fe (2 at 2.33 and 1 at 2.42 Å), 1 Cr at 2.49 Å and 2 Tl at 3.44 Å", "S3": "3 Cr (1 at 2.37 and 2 at 2.42 Å) and 2 Tl at 3.11 Å"}, "shortest_distances_of_other_pairs_Å": {"Cr–Cr": 3.56, "Tl–Fe": 3.88}, "lowest_mixture_of_other_formulas": [{"formula": "TlCr3S5", "space_group": "C2/m", "share_of_atoms": 0.5, "formation_energy_eV_per_atom": -0.988, "structure_is_from": "the Materials Project"}, {"formula": "Tl2Fe3S4", "space_group": "Ibam", "share_of_atoms": 0.5, "formation_energy_eV_per_atom": -0.546, "structure_is_from": "the Materials Project"}], "energy_above_that_mixture_meV_per_atom": 23}, "notes_on_the_results": {"notes": ["The states at the Fermi level are averaged over about 0.1 eV. Its bands overlap so little that this average may be what gives it most of them, so they and the Sommerfeld coefficient are only rough.", "Through its 7 S, Tl shares faces with 2 Tl, edges with 2 Tl, 3 Fe and 4 Cr, and corners with 3 Fe and 6 Cr. Through its 4 S, Fe shares edges with 3 Tl, 2 Fe and 2 Cr, and corners with 3 Tl, 2 Fe (Fe–S–Fe 102°) and 1 Cr. Through its 6 S, Cr shares edges with 4 Tl, 2 Fe and 4 Cr, and corners with 6 Tl and 1 Fe.", "The formation energy is relative to hcp Tl, ferromagnetic bcc Fe, antiferromagnetic bcc Cr and orthorhombic S₈.", "The magnetic order is undecided, since the lowest states are too close to rank with confidence.", "It has no gap, as the valence and conduction bands overlap, by at least 0.09 eV.", "With spin–orbit coupling it has no gap, as the valence and conduction bands, of both spins together, overlap by at least 0.09 eV. Without it there is none, as they overlap by at least 0.09 eV. The two overlaps come from different k-points, so a change in them needn't all be the coupling's.", "Its bands, in r²SCAN, touch or overlap only slightly, and that functional can close a real gap."]}, "run_times": {"relaxation_and_ground_state": ["The learned potential PET-OMat, first guess at the structure, which DFT may not use (12 atoms): 7 s on 4 vCPUs (Intel Xeon).", "Our DFT code, r²SCAN single point, 9 runs (12 atoms): from 12 s (72 k-points, light settings) to 47 s (72 k-points, spin-polarised, light settings) on 4 vCPUs (Intel Xeon), summing to 4.3 min.", "Our DFT code, r²SCAN single point, 30 runs (spin-polarised): from 7 s to 50 s (both of those: 24 atoms, 36 k-points, light settings) on 16 vCPUs, summing to 9.5 min.", "Our DFT code, r²SCAN relaxation, 18 runs (spin-polarised): from 12 s (12 atoms, 72 k-points, 2 steps) to 2.2 min (24 atoms, 240 k-points, 2 steps) on 16 vCPUs (Intel Xeon), summing to 19 min.", "Our DFT code, r²SCAN single point (12 atoms, 72 k-points, spin-polarised, light settings): 79 s on 4 vCPUs (Intel Xeon).", "Our DFT code, r²SCAN single point (24 atoms, 36 k-points, spin-polarised, light settings): 40 s on 16 vCPUs (Intel Xeon).", "Our DFT code, r²SCAN single point with band energies, 3 runs (12 atoms, 350 k-points, spin-polarised): from 21 s (bands at 17 k-points) to 44 s (bands at 270 k-points) on 16 vCPUs (Intel Xeon), summing to 95 s.", "Our DFT code, r²SCAN single point with density of states (12 atoms, 72 k-points, 576-point k-mesh for the density of states, spin-polarised): 20 s on 16 vCPUs (Intel Xeon).", "Our DFT code, r²SCAN+SOC single point with density of states (12 atoms, 72 k-points, 576-point k-mesh for the density of states): 77 s on 16 vCPUs (Intel Xeon).", "Our DFT code, r²SCAN+SOC single point with band energies (12 atoms, 72 k-points, bands at 21 k-points): 28 s on 16 vCPUs (Intel Xeon).", "Together these used 9.1 vCPU-hours."]}}